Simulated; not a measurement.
{"formula": "CsKMoBr6", "space_group": "P312", "property": "magnetic ordering temperature, exchange couplings and magnons", "method": {"name": "r²SCAN+U+rVV10 (U = 2.7 eV on Mo) fit to collinear orders' energies, with a classical Monte Carlo", "program": "The DFT code and UppASD 6.0.2", "known_error": "On oxides and fluorides with a U it was mostly too low, and came within a quarter of the measured ordering temperature for 7 of 9 in our first test but only 1 of 11 in a second, where it gave 0.1 to 2 times the measured one, and it was far too high for a ferromagnetic iodide."}, "notes": ["These values belong to the calculated collinear order, which may well not be the real one, and another order would have others.", "The couplings are from the energies of collinear orders, with the relaxed crystal held. 10 runs were made, in cells of up to 36 atoms. The k-meshes have 9 to 18 points.", "The magnons are from linear spin-wave theory without anisotropy.", "The Curie–Weiss temperature is much rougher than an ordering temperature, and can have the wrong sign where couplings compete.", "A coupling's neighbours are the number of such pairs that an atom of its first site has, on average.", "With the same couplings, quantum spins S would have mean-field and Curie–Weiss temperatures (S + 1)/S times as large as these classical ones.", "With a U the couplings and magnons may still be too strong. Classical spins order too low, which can hide that in the temperature.", "The remaining notes are on the crystal's structure and ground state.", "r²SCAN+U+rVV10 can choose the wrong magnetic order, or give one to a crystal that really has none."], "caution": "Some of these results are doubtful; see the notes after them.", "structure": {"cell": {"a": 7.86, "c": 6.81}, "sites": [["Cs", "1a", 0, 0, 0], ["K", "1d", "1/3", "2/3", 0.5], ["Mo", "1f", "2/3", "1/3", 0.5], ["Br", "6l", 0.4061, 0.0647, 0.7192]], "relaxed_in": "r²SCAN+U+rVV10 (U = 2.7 eV on Mo)", "starting_structure": "a calculated one from the Alexandria database"}, "values": {"neel_temperature_K": 1.9, "mean_field_temperature_K": 2.8, "curie_weiss_temperature_K": -0.66, "model_keeps_the_order": true, "magnon_bandwidth_meV": 0.85, "fastest_magnon_speed_km_per_s": 0.46, "slowest_magnon_speed_km_per_s": 0.29, "mean_spins_with_what_they_induce_μB": {"Mo": 2.0}, "chief_couplings": [{"pair": "Mo–Mo", "distance_Å": 6.81, "neighbours": 2, "spins": "opposed", "J_meV": -0.22}, {"pair": "Mo–Mo", "distance_Å": 7.86, "neighbours": 6, "spins": "parallel", "J_meV": 0.05}]}, "ground_state": {"method": "r²SCAN+U+rVV10", "program": "dft", "energy_above_hull_meV_per_atom": 123, "magnetic_order": "antiferromagnetic", "kind_of_order_is_decided_in_this_method": false}, "notes_on_the_results": {"notes": ["They are fitted to E = −Σ J e·e over pairs of unit vectors, so a positive J favours parallel spins. There are 2 couplings, out to 7.9 Å, which take in those of longer bonds. The fit misses the energies by 0.02 meV per spin, where those energies span 0.64 meV per spin. So large a misfit could hide weak couplings that matter, so the results are rough.", "All of one atom's couplings add up to: Mo +0.71 meV. In such a sum each counts as positive where it favours this order. In the model, parallel spins lie 0.44 meV per spin above this order, with the structure held.", "In the model this order is stable against every small turn, so no spiral, canting or other order lies lower.", "The remaining notes are on the crystal's structure and ground state.", "The magnetic order is undecided, since the lowest states are too close to rank with confidence.", "The gap depends on the order: in r²SCAN+U+rVV10 and on the same k-points, another state, with a net moment of 2.0 μB per formula unit, has a gap that is 0.20 eV narrower.", "The gap in r²SCAN+U+rVV10 may be too narrow, but a U on Mo or W can also open a gap in a crystal that is really a metal."]}, "run_times": {"this_property": ["r²SCAN+U+rVV10 single point, 2 runs (18 atoms, 18 k-points, spin-polarised): 34 to 44 s each on 4 vCPUs (Intel Xeon).", "r²SCAN+U+rVV10 single point, 8 runs (spin-polarised): from 12 s (18 atoms, 18 k-points) to 44 s (36 atoms, 9 k-points) on 16 vCPUs, summing to 3.5 min.", "UppASD, classical Heisenberg Monte Carlo temperature scan with the model's ground state and spin waves (2 spins and 8 couplings per cell, supercells of some thousands of spins): 21 s on 16 vCPUs (AMD EPYC).", "Together these used 66 vCPU-minutes."]}}